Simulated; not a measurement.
{"fragment": "RuCl2", "formula": "RuCl2", "face": "Ru(0001)", "about": "Part of a network of reactions for the thermal atomic layer deposition of Ru on itself. The slab was cut from the crystal at rev-vdW-DF2's lattice (a = 2.711, c = 4.276 Å), and is 6.4 Å thick, with its lowest 50% of atoms held. In rev-vdW-DF2's tests of this slab with Cl, CO and an adatom, a finer k-mesh than the energies' moved an energy of adsorption by up to 0.01 eV (0.5%), a wider cell (where the site was the same) by 0.01 eV (0.6%), and more held layers by 0.07 eV (3.3%), where the percentages are of those energies' mean size.", "method": "Plane-wave PAW DFT. rev-vdW-DF2 made the structures and vibrations, from starts that learned potentials proposed, and r²SCAN+rVV10, optB88-vdW and RPBE are single points on those structures. optB88-vdW is close kin to rev-vdW-DF2, so their agreement shows little, and RPBE has no dispersion, so it binds large fragments too weakly. A star marks what is adsorbed. Each fragment is alone in its cell on a clean face, where a film that grows is crowded and rough. Energies are electronic, with no zero-point energy unless they say so. The slab is Ru64, with its lowest 32 atoms held, in a cell of 1.02 nm² by 22.5 Å, with a dipole correction. Its k-mesh is 2×2 shifted for structures and 3×3 shifted for energies, which are extrapolated from a Gaussian smearing of 0.2 eV. Each energy had a search for lower electronic states. rev-vdW-DF2's also tested for a magnet, and the other methods have spin only where it found one. Free molecules and solids were relaxed in rev-vdW-DF2 too, in cells and meshes of their own, and each method has one cutoff for them and the slab. Atoms count as bonded within 1.22 times the sum of their covalent radii plus 0.1 Å, and hollows of different stacking aren't told apart. Wavenumbers are with the slab held still, so by the reduced mass the stretch of a bond to one of its atoms is too low, by up to about half where that atom is much the lighter.", "search": "The learned potential PET-MAD relaxed 48 starts, which were made by docking it at random sites. It then tried 32 changes to the lowest. Another learned potential relaxed 48 more starts. DFT relaxed 1 of the proposed structures.", "known_errors": ["Against 9 binding energies of H, O and small molecules on Ru, Rh and Ir, derived from measurements, the mean absolute error was 0.33 eV (29% of the mean size) in rev-vdW-DF2, 0.49 (43%) in r²SCAN+rVV10, 0.33 (29%) in optB88-vdW and 0.29 (25%) in RPBE. In rev-vdW-DF2, all of them were too strong. RPBE's error is mostly that of NH₃ and two alkanes, which it binds too weakly or not at all. In rev-vdW-DF2, 7 differences between them of over 0.2 eV (0.61 on average) were 25% off, and 100% had the right sign. So rev-vdW-DF2 missed our pass mark (0.2 eV and 25%, with differences under 50% off and 85% right in sign). Trends between faces are barely tested. No measured case had a halogen, a precursor or a large ligand, or was on Mo or a compound.", "In all 26 whole reactions that were checked against tabulated enthalpies (of metal halides, carbonyls and RuO₄), all four methods put the way from the gaseous precursor to the film too far uphill, by a mean 1.6 to 1.9 eV a molecule (47% to 57% of the mean size). Their spread doesn't show this error, and how it's shared among the steps is unknown.", "A random 75 early fragments were searched again, about three times as hard and from another seed. In rev-vdW-DF2 that found a state over 0.1 eV lower (3% of a mean formation energy) in 6 of them, by at most 0.8 eV. The larger ones among them had had about 50 to 65 starts on PET-MAD, where later ones have 112."], "first_starts_that_became_something_else_on_PET-MAD": {"RuCl* + Cl*": 12, "Ru* + 2 Cl*": 3}, "formation_energy_eV": {"reaction": "Ru(solid) + 2 HCl(g) → RuCl2* + H2(g)", "rev-vdW-DF2": -1.71, "r²SCAN+rVV10": -2.02, "optB88-vdW": -1.84, "RPBE": -0.88, "range": "1.14 eV, 71% of their mean size (0.31 eV without RPBE)", "signs": "agree"}, "in_rev-vdW-DF2": {"bonded": "Ru to 4 Ru; Cl to 1 Ru (×2)", "bonds_to_the_slab_Å": {"Ru1–Ru(s)": [2.36, 2.36, 2.91, 3.04], "Cl2–Ru(s)": [2.46], "Cl3–Ru(s)": [2.42]}, "own_bonds_Å": {"Ru1–Cl2": 2.32, "Ru1–Cl3": 2.31}, "bader_charge_e": -0.51, "bader_charges_e": {"Ru1": 0.37, "Cl2": -0.45, "Cl3": -0.44}, "work_function_eV": {"clean": 5.3, "with_it": 5.17}, "d_band_centre_of_the_bonded_atoms_when_clean_eV": -1.46, "largest_move_of_a_slab_atom_Å": 0.18, "wavenumbers_cm-1": "62 72 73 138 173 183 197 281 322", "structure_Å": "Ru1 0.00 0.00 1.85; Cl2 -1.92 1.11 2.52; Cl3 1.91 -1.11 2.50; Ru(s) -0.87 -1.25 0.05; Ru(s) -2.13 1.23 0.07; Ru(s) 2.00 -1.15 0.08; Ru(s) 0.65 1.38 0.05"}, "run_times": ["a search for a fragment's poses with the learned potential PET-MAD (67 atoms): 136 s on 16 vCPUs (AMD EPYC).", "relaxations with a learned potential, and not DFT (67 atoms): 10 s on one shared H100.", "rev-vdW-DF2 relaxation of a slab, 2 runs (64 to 67 atoms): 29 to 99 s each on 16 vCPUs (AMD EPYC).", "rev-vdW-DF2 single point on a slab, with a search for lower electronic states, 3 runs (64 to 67 atoms): 16 to 1,069 s each on 16 vCPUs (AMD EPYC, Intel Xeon).", "r²SCAN+rVV10 single point on a slab, with a search for lower electronic states, 2 runs (64 to 67 atoms): 130 to 142 s each on 16 vCPUs (AMD EPYC).", "optB88-vdW single point on a slab, with a search for lower electronic states, 2 runs (64 to 67 atoms): 32 to 61 s each on 16 vCPUs (AMD EPYC).", "RPBE single point on a slab, with a search for lower electronic states, 2 runs (64 to 67 atoms): 24 to 46 s each on 16 vCPUs (AMD EPYC).", "rev-vdW-DF2 force constants of an adsorbate by finite differences in the DFT code (67 atoms): 270 s on 16 vCPUs (AMD EPYC)."]}